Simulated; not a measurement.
{"formula": "PbCu3V2O8Cl2", "space_group": "Ibam", "property": "a calculation that gave no result", "of": {"calculation": "magnetocrystalline anisotropy", "settings": {"functional": "r2SCAN", "self-consistent": false}}, "method": {"name": "magnetocrystalline anisotropy, for the crystal as relaxed in r²SCAN+U (U = 3 eV on Cu and 1 eV on V)", "program": "dft"}, "notes": ["The remaining notes are on the crystal's structure and ground state.", "In our tests on ten oxides and oxychlorides of divalent Cu, the gap in r²SCAN with a U missed measured ones by 0.4 eV on average, and was from 1.0 too narrow to 0.4 too wide.", "r²SCAN+U can choose the wrong magnetic order, or give one to a crystal that really has none.", "Where Cu is beyond divalent, the gap and the moments can be false: r²SCAN with a U gave both to LaCuO₃, whose films are paramagnetic metals (Wang et al., arXiv:2504.07369, 2025)."], "caution": "The crystal's structure or ground state is in some doubt; see the notes after the results.", "structure": {"cell": {"a": 8.964, "b": 11.103, "c": 9.344}, "sites": [["Pb", "4a", 0, 0, 0.25], ["Cu", "4d", 0.5, 0, 0], ["Cu", "8j", 0.2495, 0.3289, 0], ["V", "8g", 0, 0.2954, 0.25], ["O", "16k", 0.0975, 0.3889, 0.1344], ["O", "16k", 0.1139, 0.2019, 0.3427], ["Cl", "8j", 0.1884, 0.084, 0]], "relaxed_in": "r²SCAN+U (U = 3 eV on Cu and 1 eV on V)", "starting_structure": "a measured one from the Crystallography Open Database"}, "ground_state": {"method": "r²SCAN+U", "program": "dft", "energy_above_hull_meV_per_atom": 0, "magnetic_order": "antiferromagnetic"}, "notes_on_the_results": {"notes": ["The anisotropy is not settled, since the spins' response to spin–orbit coupling comes out unstable. An unstable response may be the method's fault, or the calculated collinear order may be no minimum.", "The remaining notes are on the crystal's structure and ground state.", "Learned potentials relaxed some other structures of this formula and put them higher, and DFT didn't calculate them, so one may still be lower."]}, "run_times": {"this_calculation": ["r²SCAN single point with force-theorem magnetic anisotropy, stopped by an error, 3 runs (64 atoms, 18 k-points, spin-polarised): 6.5 to 13 min each on 16 vCPUs (AMD EPYC), summing to 27 min."]}}